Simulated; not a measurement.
{"film": "amorphous In–Zn oxide (In:Zn = 2:1)", "defect": "one added Cl", "series": "Added Cl atoms in amorphous In–Zn oxide (In:Zn = 2:1), from site to site", "method": "Plane-wave PAW DFT in our DFT code, at the one k-point (¼, ¼, ¼) and at the film's own fixed lattice. r²SCAN found the structures, with the middle of a smooth cutoff at 330 eV in the searches and then at 540 eV. HSE06, DD-PBE0 and HISS are single points at those structures, at 510 eV. DD-PBE0 has 1/ε∞ = 0.246 of exact exchange, by the film's calculated ε∞, and HISS is a double range-separated hybrid. An even number of electrons was relaxed without spin, and then tested for a lower magnetic state in r²SCAN, but not in the hybrids. \"HSE06, relaxed\" is no single point, but has each structure converged again in HSE06. At each charge DFT relaxed starting structures about the site. Where a first round of those gave a form of the wanted sort, with an even number of electrons, a learned potential proposed more. The lowest form of that sort was taken, which needn't be the lowest in the cell. Where hops were searched, it then settled, step by step, into any lower minimum that it reaches with its charge kept, either over less than 0.2 eV or, if that minimum is no hop away, by a way no higher than its lowest hop. The film wasn't annealed about it. Only the ion Cl⁻ was searched, between the film's atoms or in the place of an O that it pushes out. The first starts lay within about 3.5 Å of the chosen O, and were followed wherever they relaxed to. A formation energy has the Fermi level at the same method's conduction edge, counts Cl from ½Cl₂ at rest, and has Kumagai and Oba's correction for a charge's images. The edges are from a 2×2×2 mesh through Γ. Electrons that spread over more than a quarter of the atoms are the band's, and give no value. Atoms' charges and spins, lengths and harmonic wavenumbers are r²SCAN's, the last with all but the defect's own atoms held. A free energy adds the ideal gases, those atoms' modes and an O₂'s spin states, less the chosen O's three modes for each O of the film that those atoms include or replace, and no other change in the film's vibrations or edges. To see whether the glass itself had relaxed, each of r²SCAN's forms was undone and relaxed, which can miss a gain. A form one hop away wasn't, and may include one. It's the end of a hop that was recorded, and others may end lower. In, Ga and Zn count as bonded to O, F or N within 2.65, 2.35 and 2.5 Å, and to Cl within 0.35 more. Two anions are bonded within 2.1 Å, or 2.3 with Cl. A metal's count of O leaves out an added O₂. Its bond to O is broken or made if it passes that length by 0.15 Å on both sides. Coordinates are in Å from the middle of the defect's anions, or from the O that has most of a lone hole, as are a form's distances to the chosen site and to other forms. The film's change leaves out any atom that is added or taken out, with its bonds.", "film's_making": "The film is modelled by 8 cubic, periodic and stoichiometric cells of 168 atoms, with no surface and no hydrogen of their own. A learned potential cooled each from a melt, at 30 K/ps from 1,900 to 700 K, at no pressure. Most compositions were cooled more slowly, but those like this one then tend to crystallise. r²SCAN relaxed the cells to zero pressure, though a cube keeps a shear stress of about 1 GPa, and aged them: it put a vacancy (neutral, and +2) or a proton at each O, or a hydride beside each metal atom, relaxed, undid that and relaxed again, and kept any form that was over 0.04 eV lower with no O–O or metal–metal bond. A wider search can still find lower ones. A sputtered or ALD film isn't made so, and its structure may differ.", "known_errors": "At 30 sites of ten such defects in three compositions, r²SCAN's search was repeated with up to twice the starts and other random shakes. Of their 55 forms, 51 kept their energy within 0.05 eV. The other four differed by 0.3 to 0.5 eV (20 to 35% of r²SCAN's mean gap), two each way, so a search can miss a lower form. In cells four times as large, relaxed again in r²SCAN at the lower cutoff and with no new search, 55 formation energies moved by 0.13 eV, and 39 levels by 0.12 (root mean squares; both about 9% of that gap). Those of charged added O, of two holes and of two trapped electrons moved by up to 0.5. At the same structures, 16 r²SCAN levels differed in VASP by 0.04 eV, and 47 formation energies by 0.08 (root mean squares; 3 and 6% of that gap).", "lab_check": "No energy or level of this defect in an amorphous film was compared with a measurement, so those and their trends with composition are unchecked. In crystals, the enthalpies of making ZnCl₂, GaCl₃ and InCl₃ from their metals' oxides and Cl₂, with O₂ given off, were compared with measured ones, at 298 K and with r²SCAN's harmonic modes. HSE06's were 0.06 eV off for each Cl (a root mean square; 25% of these small enthalpies), within our bar of 0.2 eV, r²SCAN's 28%, DD-PBE0's 24% and HISS's 9%. HSE06's changes between metals were off by 12% of the measured changes, within our bar of 50%. None has dispersion, which would lower these open crystals, so errors may cancel there. HSE06's gap of amorphous InGaZnO₄ is 21% under measured ones, and DD-PBE0's and HISS's are 8 to 9% over.", "cell": {"atoms": "In48 Zn24 O96", "side_Å": 13.02, "film's_density_g/cm³": 6.48}, "site": "cell 4, site 82, an O that was chosen at random, apart from its cell's others", "cell's_gap_eV": {"r²SCAN": 0.88, "HSE06": 1.9, "DD-PBE0": 2.55, "HISS": 2.79, "HSE06, relaxed": 1.97}, "calculated_static_permittivity_in_the_correction": 14.2, "charges": [{"charge": "−1", "starting_structures": "45", "it_is": "a chloride ion", "its_anions": [{"atom": "Cl", "its_metals_(and_how_many_O_each_has)": "In at 2.60 Å (5 O), In at 2.81 Å (5 O), In at 2.86 Å (5 O), In at 2.86 Å (4 O)", "Bader_charge_e": -0.7}], "from_the_chosen_site_Å": 5.35, "film's_change": {"furthest_move": "O by 1.45 Å", "move_over_0.5_Å": "6 O and 1 Zn", "bonds_broken": "2 In–O and 2 Zn–O", "bonds_made": "2 In–O and 2 Zn–O"}, "atoms_within_3.5_Å_xyz": "Cl 0.00 0.00 0.00; In 0.45 -2.55 0.24; In 2.05 1.36 1.35; O -0.05 0.27 -2.84; In -2.04 0.96 -1.76; In 1.84 0.73 -2.06; O 0.13 1.44 2.50; O -1.63 -2.53 0.43; Zn -0.37 -0.52 2.98; In -0.65 2.85 1.00; O 1.20 2.89 0.03; O -2.32 2.12 0.02; O 3.10 0.78 -0.42; O 0.44 -2.24 2.44; O 2.62 -2.20 0.48; O 1.08 -2.77 -1.81", "its_own_atoms'_wavenumbers_cm⁻¹": [232, 198, 144], "formation_energy_eV": {"r²SCAN": -0.85, "HSE06": -0.69, "DD-PBE0": -0.99, "HISS": -1.34, "HSE06, relaxed": -0.72}, "of_which_the_images'_correction_in_r²SCAN_eV": 0.06, "to_add_for_a_free_energy_eV": {"against": "1 bar of Cl₂"}}], "note_on_the_runs": "A run of rough relaxations has up to four, with the time of all and the steps of the longest.", "run_times": ["rough r²SCAN relaxations of a search, in our DFT code, 15 runs (168 to 169 atoms): 55 to 1,902 s each on 4 vCPUs (AMD EPYC, Intel Xeon).", "relaxations with a learned potential, and not DFT (169 atoms): 8 s on one shared H100.", "r²SCAN relaxation and single point, in our DFT code, 3 runs (168 to 169 atoms): 150 to 355 s each on 8 vCPUs (AMD EPYC, AMD EPYC 9755).", "single points in HSE06, DD-PBE0, HISS, with the search for lower states, in our DFT code (169 atoms): 45 s on one H100.", "HSE06 relaxation and single point, in our DFT code (169 atoms): 22 s on one H100.", "r²SCAN force constants by finite differences, in our DFT code, 2 runs (168 to 169 atoms): 160 to 318 s each on 8 vCPUs (AMD EPYC, AMD EPYC 9755).", "the molecule Cl₂ in each method, with its modes, in our DFT code (2 atoms): 154 s on 8 vCPUs (AMD EPYC 9755).", "single points in HSE06, DD-PBE0, HISS, with the search for lower states, in our DFT code (168 atoms): 42 s on one H200.", "HSE06 relaxation and single point, in our DFT code (168 atoms): 23 s on one H200.", "single points in r²SCAN, HSE06, DD-PBE0, HISS, with the search for lower states, in our DFT code (168 atoms): 123 s on one H200.", "single points in HSE06, with the search for lower states, in our DFT code (168 atoms): 38 s on one H200."]}